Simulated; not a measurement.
{"formula": "Hf2Se3S", "space_group": "Pmn2_1", "property": "lattice thermal conductivity", "of": {"temperature_K": 300}, "method": {"name": "the phonons' Boltzmann equation with three-phonon, four-phonon and isotope scattering, and wave-like tunnelling between branches, on forces from r²SCAN+rVV10", "program": "The DFT code, phono3py 4.13 and FourPhonon 1.3, with our own scripts for the force constants", "known_error": "In our test of r²SCAN+rVV10 near 300 K on 14 crystals of layers or chains, and none of molecules, it was typically a factor of 1.4 from the measured value, and mostly too high."}, "notes": ["Se and S are ordered here on sites with like surroundings, over which a real sample may mix them at random. The conductivity is the ordered model's. Scattering by disorder is left out, so the disordered alloy's may be several times lower, above all where it mixes unlike masses.", "The conductivity is a mean over directions, for the perfect lattice as it is at 0 K, whether or not that survives to this temperature.", "The force constants were fitted to the forces in 118 randomly displaced supercells, with Born charges found by perturbation theory with r²SCAN.", "Across weak bonds the value is the least sure: in three layered crystals, other random supercells moved it by 11 to 24%, and the ratio of the best direction to the worst by up to 37%.", "The strongest bonds set the cubic forces' share, which says little of a loosely held atom.", "The carriers' medians are weighted by the heat that each mode carries, and that of the free path needn't be the product of the other two. These medians follow whichever modes still carry the heat, so more scattering can raise them.", "The carriers' speed along a direction is only its part that way, and the figures that name no direction are of the mean.", "Branches are counted from the lowest at each wavevector.", "The phonons' mesh has 765 wavevectors, and a listed mode's share of the heat is that of all its equivalent wavevectors together. The modes nearest Γ also stand for the longer waves that the mesh misses, so their shares, and those of the lowest frequencies, depend on the mesh.", "Tunnelling between branches is in the conductivity, and is left out of the shares of the heat and of the medians.", "The grains' walls are taken to scatter every phonon. The values by axis within one grain include tunnelling.", "An element's sites are numbered in the order in which the structure lists them.", "Wavevectors q are in the reciprocal axes of the conventional cell.", "The values leave out spin–orbit coupling.", "The remaining notes are on the crystal's structure and ground state.", "With spin–orbit coupling a gap in r²SCAN+rVV10 is usually too narrow, so it needn't be nearer the real one than the gap without."], "caution": "The crystal's structure or ground state is in some doubt; see the notes after the results.", "values": {"conductivity_W_per_m_K": 7.4, "conductivity_by_axis_W_per_m_K": {"a": 11, "b": 9.5, "c": 1.6}, "isotopically_pure_conductivity_W_per_m_K": 7.4, "conductivity_in_100_nm_grains_W_per_m_K": 4.1, "conductivity_by_axis_within_one_100_nm_grain_W_per_m_K": {"a": 6.1, "b": 5.3, "c": 0.75}, "frequency_below_which_heat_is_carried_in_100_nm_grains_cm-1": {"50%": 54, "90%": 107}, "percent_of_heat_by_the_lowest_three_branches_in_100_nm_grains": 28, "lattice_thermal_diffusivity_mm2_per_s": 4.7, "isochoric_heat_capacity_MJ_per_m3_K": 1.57, "heat_carriers": {"median_free_path_nm": 60, "median_speed_km_per_s": 2.5, "median_lifetime_ps": 26, "percent_of_heat_capacity_that_carries_half_the_heat": 1.7}, "heat_carriers_along_the_best_direction": {"median_speed_km_per_s": 2.4, "median_lifetime_ps": 22, "percent_of_heat_capacity_that_carries_half_the_heat": 0.94}, "heat_carriers_along_the_worst_direction": {"median_speed_km_per_s": 1.2, "median_lifetime_ps": 72, "percent_of_heat_capacity_that_carries_half_the_heat": 0.17}, "frequency_below_which_heat_is_carried_cm-1": {"50%": 36, "90%": 95}, "percent_of_heat_by_frequency_cm-1": {"0 to 20": 13, "20 to 40": 41, "40 to 60": 12, "60 to 80": 13, "80 to 100": 13, "100 to 120": 4, "over 120": 4}, "percent_of_heat_by_branch": {"1": 15, "2": 12, "3": 6, "4": 19, "5": 12, "6": 6, "7 to 36": 30}, "modes_that_carry_the_most_heat": [{"branch": 4, "at": "q = (1/17, 0, 1/5)", "equivalent_wavevectors": 4, "frequency_cm-1": 24, "speed_km_per_s": 4.0, "lifetime_ps": 130, "percent_of_heat": 3.6}, {"branch": 4, "at": "q = (1/17, 0, 0)", "equivalent_wavevectors": 2, "frequency_cm-1": 24, "speed_km_per_s": 4.2, "lifetime_ps": 180, "percent_of_heat": 2.9}, {"branch": 4, "at": "q = (0, 1/9, 1/5)", "equivalent_wavevectors": 4, "frequency_cm-1": 25, "speed_km_per_s": 4.0, "lifetime_ps": 99, "percent_of_heat": 2.8}, {"branch": 4, "at": "q = (0, 1/9, 0)", "equivalent_wavevectors": 2, "frequency_cm-1": 24, "speed_km_per_s": 4.2, "lifetime_ps": 120, "percent_of_heat": 2.2}, {"branch": 4, "at": "q = (1/17, 1/9, 1/5)", "equivalent_wavevectors": 8, "frequency_cm-1": 34, "speed_km_per_s": 3.6, "lifetime_ps": 53, "percent_of_heat": 2.1}, {"branch": 5, "at": "q = (1/17, 1/9, 2/5)", "equivalent_wavevectors": 8, "frequency_cm-1": 36, "speed_km_per_s": 3.8, "lifetime_ps": 50, "percent_of_heat": 1.8}, {"branch": 4, "at": "q = (1/17, 1/9, 0)", "equivalent_wavevectors": 4, "frequency_cm-1": 34, "speed_km_per_s": 4.1, "lifetime_ps": 60, "percent_of_heat": 1.8}, {"branch": 2, "at": "q = (1/17, 0, 1/5)", "equivalent_wavevectors": 4, "frequency_cm-1": 15, "speed_km_per_s": 2.5, "lifetime_ps": 150, "percent_of_heat": 1.5}], "heat_capacity_weighted_anharmonic_linewidth_percent_of_frequency": 2.5, "cubic_forces_at_classical_thermal_displacements_percent_of_harmonic": 17, "four_phonon_percent_of_heat_carrying_phonons_scattering": 7, "tunnelling_percent_of_conductivity": 1}, "structure": {"cell": {"a": 3.722, "b": 6.443, "c": 12.455}, "sites": [["Hf", "2a", 0, 0.0803, 0], ["Hf", "2a", 0, 0.4147, 0.499], ["Se", "2a", 0, 0.4162, 0.1248], ["Se", "2a", 0, 0.7489, 0.8717], ["Se", "2a", 0, 0.7501, 0.3727], ["S", "2a", 0, 0.0838, 0.6103]], "relaxed_in": "r²SCAN+rVV10", "starting_structure": "a calculated one from the Open Quantum Materials Database"}, "ground_state": {"method": "r²SCAN+rVV10", "program": "dft", "energy_above_hull_meV_per_atom": 6, "magnetic_order": "none"}, "notes_on_the_results": {"notes": ["The conductivity would be 9% higher without four-phonon scattering, and 7% lower in the relaxation-time approximation.", "Our own correction for the longest sound waves, which phono3py's mesh samples poorly, gives 10% of the conductivity.", "By the fitted force constants, the lowest optical mode at Γ is 17 cm⁻¹, moving the atoms mostly along b, with 59% of its kinetic energy on Hf (30% on Hf2 and 29% on Hf1) and 36% on Se (12% on Se2 and 12% on Se1); and the lowest mode of the waves that double the cell, at q = (0, 0, 1/2), is 12 cm⁻¹, moving the atoms mostly along b, with 59% of its kinetic energy on Hf (29% on Hf2 and 29% on Hf1) and 37% on Se (12% on Se1 and 12% on Se2). Under 40 cm⁻¹ the fit can be off by tens of cm⁻¹, and can hide a weak instability. A mode can be low because its atoms are heavy, so these shares needn't show which atom is held most loosely.", "A separate calculation of its harmonic spectrum, by frozen waves, found no imaginary mode at its own wavevectors.", "The remaining notes are on the crystal's structure and ground state.", "At its size, the gap in r²SCAN+rVV10 is typically 20 to 40% too narrow, by our tests, and can be under half the real one."]}, "run_times": {"this_property": ["Drawing of randomly displaced supercells: 2 s on 4 vCPUs (AMD EPYC).", "r²SCAN+rVV10 single point, 122 runs: from 9 s (36 atoms, 10 k-points) to 82 s (60 atoms, 10 k-points) on 16 vCPUs, summing to 57 min.", "r²SCAN DFPT permittivity and Born charges with their ground state (12 atoms, 80 k-points, 336-point k-mesh for the density and further k-points of its own for the field's response): 4.7 min on 16 vCPUs (Intel Xeon).", "phono3py and FourPhonon, phonon Boltzmann transport with three-phonon scattering and randomly sampled four-phonon processes, after a fit of force constants to given forces (12 atoms, 765 three-phonon q-points): 3.5 min on 16 vCPUs (AMD EPYC).", "Together these used 18 vCPU-hours."]}}